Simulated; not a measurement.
{"material": "Y₂In on diamond(110)", "family": "contacts to diamond", "design": {"semiconductor": "diamond", "face": "(110)", "contact": "Y2In", "termination": null}, "name": "Y₂In on diamond(110)", "semiconductor": "diamond", "semiconductor_face": "(110)", "contact": "Y2In", "contact_structure": "relaxed from COD 1539401", "contact_space_group": "P6_3/mmc", "spin": "none, so any magnetic order is left out", "terminating_element": null, "segregated_element": null, "method": "Periodic cells of alternating semiconductor and contact, each with two interfaces and its own orientation of the contact, which takes the strain. The learned potential PET-MAD chose each cell's endings and arrangement. Our DFT code then relaxed all but the semiconductor's middle in r²SCAN (PAW, 480 eV). A barrier joins r²SCAN's Fermi level to the bulk's HSE06 band edges through the electrostatic potential in that middle, with spin–orbit coupling in the valence edge. It and the interface energy are means of the cell's two interfaces. The interface energy is against the bulk semiconductor and the strained contact, whose strain energy is the learned potential's, at the chemical potentials given, which are in the middle of any range that is left free, and against the pure element for any added atoms. That with no reservoir has each cell at the potentials that favour it least, of those that the two crystals allow. A relaxation has settled once its forces are under 0.12 eV/Å and the next step promises under 0.03 eV, or once they are under 0.35 eV/Å and two steps have gained under 0.03 eV.", "check_against_measurements": {"summary": "This method failed its comparison with measurements on such contacts. Against published hole barriers of 38 contacts on bare or terminated diamond, it was 0.62 eV off (root mean square), and 0.31 eV too high on average. The difference between two contacts or terminations was 0.66 eV off, which ties with the 0.67 eV of predicting none. Compounds and interface energies are unchecked. That comparison came before terminated faces were made to keep their order, and a rerun of most of those cases was no better. The calculated gap is 5.30 eV, against a measured 5.47 (as quoted by Baumann and Nemanich, Journal of Applied Physics 83, 2072, 1998). So these values are this method's, and aren't known to be a real contact's.", "properties": {}}, "notes": ["with one cell, the barrier is that of the arrangement found, and another search could give a different one", "every interface is clean and at 0 K; the search lets the outer 3 to 4 Å of each crystal mix, which for a reactive metal can take up most or all of the contact, as that may be only 11 Å thick", "the search is short and can miss the lowest arrangement, and the barriers have no image lowering or band bending", "the k-mesh is shifted to leave out the zone's centre, so states at a band's very edge aren't sampled; a negative barrier means that the Fermi level lies in the band, and its size is rough", "VASP supplied the band edges' small steps from the k-mesh to the true extrema, and the spin–orbit shift"], "electron_barrier_eV": 4.24, "hole_barrier_eV": 1.06, "hse06_band_gap_eV": 5.3, "interface_energy_J_per_m2": 3.41, "interface_energy_with_no_reservoir_J_per_m2": 3.58, "values_are": "means over the cells", "cells_without_a_result": 0, "barrier_standard_error_eV": 0.14, "barrier_standard_error_is": "from the 0.14 eV by which such a contact's cells usually scatter", "chemical_potentials_against_the_elements_eV": {"C": 0.0, "Y": -0.38, "In": -0.76}, "cells": [{"contact_face": "(10-10)", "contact_strains_percent": [5.1, -6.6], "area_angstrom2": 35.9, "formula": "C96In6Y14", "electron_barrier_eV": 4.24, "hole_barrier_eV": 1.06, "interface_energy_J_per_m2": 3.41, "k_mesh": [6, 4, 1], "largest_force_eV_per_angstrom": 0.253, "relaxation_settled": true, "thickest_mixed_layer_angstrom": 0.0, "contact_atoms": 20, "contact_atoms_over_3.6_angstrom_from_the_semiconductors": 12, "structure_from_the_learned_potential": {"lattice_angstrom": [[5.035, 0.0, 0.0], [0.0, 7.121, 0.0], [1.25, -1.802, 30.927]], "species": ["Y", "In", "Y", "Y", "Y", "C", "C", "C", "C", "C", "C", "C", "C", "C", "C", "C", "C", "C", "C", "C", "C", "C", "C", "C", "C", "C", "C", "C", "C", "C", "C", "C", "C", "C", "C", "C", "C", "C", "C", "C", "C", "C", "C", "C", "C", "C", "C", "C", "C", "C", "C", "C", "C", "C", "C", "C", "C", "C", "C", "C", "C", "C", "C", "C", "C", "C", "C", "C", "C", "C", "C", "C", "C", "C", "C", "C", "C", "C", "C", "C", "C", "C", "C", "C", "C", "C", "C", "C", "C", "C", "C", "C", "C", "C", "C", "C", "C", "C", "C", "C", "C", "Y", "Y", "Y", "In", "In", "Y", "Y", "Y", "In", "Y", "Y", "In", "Y", "Y", "In"], "cartesian_positions_angstrom": [[3.778, 1.819, -11.73], [1.262, 1.783, -10.051], [1.258, 5.55, -9.16], [3.779, 0.188, -8.698], [3.776, 3.464, -8.666], [0.029, 6.163, -6.956], [2.499, 6.169, -6.955], [3.78, 5.355, -6.954], [1.268, 5.324, -6.882], [3.779, 1.81, -6.887], [2.52, 2.631, -6.851], [0.004, 2.627, -6.853], [1.263, 1.927, -6.777], [1.255, 0.855, -5.708], [0.004, 7.124, -5.697], [2.512, 0.01, -5.691], [3.781, 4.435, -5.686], [3.778, 0.862, -5.685], [1.261, 4.432, -5.663], [0.007, 3.575, -5.651], [2.517, 3.58, -5.649], [0.006, 6.234, -4.419], [2.52, 6.24, -4.416], [3.777, 5.35, -4.417], [3.782, 1.769, -4.401], [1.267, 5.343, -4.404], [0.002, 2.67, -4.393], [2.522, 2.666, -4.397], [1.26, 1.783, -4.403], [0.0, 0.0, -3.147], [3.777, 4.451, -3.147], [0.0, 3.561, -3.147], [3.777, 0.89, -3.147], [2.518, 0.0, -3.147], [1.259, 4.451, -3.147], [2.518, 3.561, -3.147], [1.259, 0.89, -3.147], [1.259, 1.78, -1.888], [0.0, 6.231, -1.888], [1.259, 5.341, -1.888], [0.0, 2.67, -1.888], [3.777, 1.78, -1.888], [2.518, 6.231, -1.888], [3.777, 5.341, -1.888], [2.518, 2.67, -1.888], [2.518, 3.561, -0.629], [1.259, 0.89, -0.629], [2.518, 0.0, -0.629], [1.259, 4.451, -0.629], [0.0, 3.561, -0.629], [3.777, 0.89, -0.629], [0.0, 0.0, -0.629], [3.777, 4.451, -0.629], [3.777, 5.341, 0.629], [2.518, 2.67, 0.629], [3.777, 1.78, 0.629], [2.518, 6.231, 0.629], [1.259, 5.341, 0.629], [0.0, 2.67, 0.629], [1.259, 1.78, 0.629], [0.0, 6.231, 0.629], [0.0, 0.0, 1.888], [3.777, 4.451, 1.888], [0.0, 3.561, 1.888], [3.777, 0.89, 1.888], [2.518, 0.0, 1.888], [1.259, 4.451, 1.888], [2.518, 3.561, 1.888], [1.259, 0.89, 1.888], [1.259, 1.78, 3.147], [0.0, 6.231, 3.147], [1.259, 5.341, 3.147], [0.0, 2.67, 3.147], [3.777, 1.78, 3.147], [2.518, 6.231, 3.147], [3.777, 5.341, 3.147], [2.518, 2.67, 3.147], [3.777, 4.454, 4.4], [1.264, 4.457, 4.397], [5.039, 3.571, 4.399], [2.52, 3.554, 4.403], [5.035, -0.001, 4.409], [2.518, 0.006, 4.417], [1.255, 0.889, 4.416], [3.779, 0.89, 4.411], [3.785, 5.367, 5.647], [1.26, 5.368, 5.65], [5.037, 6.217, 5.669], [2.525, 2.638, 5.679], [2.524, 6.224, 5.692], [1.258, 1.783, 5.686], [3.79, 1.781, 5.686], [5.043, 2.634, 5.697], [5.035, 3.698, 6.773], [1.256, 4.408, 6.847], [3.78, 4.41, 6.842], [2.52, 3.596, 6.874], [5.044, 7.121, 6.884], [2.53, 0.033, 6.949], [3.809, 0.841, 6.956], [1.247, 0.837, 6.954], [2.519, 5.277, 8.647], [2.522, 1.996, 8.688], [5.037, 0.24, 9.184], [5.036, 3.591, 10.053], [2.52, 0.091, 11.493], [2.52, 3.632, 11.724], [5.035, 1.777, 12.957], [5.036, 5.467, 12.953], [2.511, 3.64, 14.696], [2.517, 0.088, 14.657], [5.029, 3.542, 16.273], [5.035, 0.03, 16.228], [2.509, 1.872, 18.037], [2.511, 5.303, 17.926], [5.028, 3.617, 19.432]]}, "structure_relaxed_in_r2scan": {"lattice_angstrom": [[5.035, 0.0, 0.0], [0.0, 7.121, 0.0], [1.255, -1.77, 30.759]], "species": ["Y", "In", "Y", "Y", "Y", "C", "C", "C", "C", "C", "C", "C", "C", "C", "C", "C", "C", "C", "C", "C", "C", "C", "C", "C", "C", "C", "C", "C", "C", "C", "C", "C", "C", "C", "C", "C", "C", "C", "C", "C", "C", "C", "C", "C", "C", "C", "C", "C", "C", "C", "C", "C", "C", "C", "C", "C", "C", "C", "C", "C", "C", "C", "C", "C", "C", "C", "C", "C", "C", "C", "C", "C", "C", "C", "C", "C", "C", "C", "C", "C", "C", "C", "C", "C", "C", "C", "C", "C", "C", "C", "C", "C", "C", "C", "C", "C", "C", "C", "C", "C", "C", "Y", "Y", "Y", "In", "In", "Y", "Y", "Y", "In", "Y", "Y", "In", "Y", "Y", "In"], "cartesian_positions_angstrom": [[3.777, 1.741, -11.635], [1.26, 1.845, -10.027], [1.259, 5.523, -9.127], [3.778, 0.205, -8.583], [3.778, 3.464, -8.644], [0.029, 6.18, -6.911], [2.496, 6.176, -6.914], [3.781, 5.373, -6.962], [1.262, 5.339, -6.861], [3.781, 1.828, -6.86], [2.51, 2.625, -6.836], [0.017, 2.624, -6.839], [1.264, 1.906, -6.788], [1.262, 0.86, -5.705], [0.006, 7.13, -5.69], [2.514, 0.003, -5.693], [3.781, 4.453, -5.689], [3.775, 0.875, -5.668], [1.26, 4.441, -5.656], [0.006, 3.589, -5.654], [2.518, 3.593, -5.653], [0.006, 6.233, -4.415], [2.521, 6.235, -4.414], [3.78, 5.351, -4.413], [3.781, 1.778, -4.402], [1.264, 5.349, -4.399], [0.003, 2.67, -4.402], [2.523, 2.671, -4.403], [1.263, 1.79, -4.406], [0.0, 0.0, -3.147], [3.777, 4.451, -3.147], [0.0, 3.561, -3.147], [3.777, 0.89, -3.147], [2.518, 0.0, -3.147], [1.259, 4.451, -3.147], [2.518, 3.561, -3.147], [1.259, 0.89, -3.147], [1.259, 1.78, -1.888], [0.0, 6.231, -1.888], [1.259, 5.341, -1.888], [0.0, 2.67, -1.888], [3.777, 1.78, -1.888], [2.518, 6.231, -1.888], [3.777, 5.341, -1.888], [2.518, 2.67, -1.888], [2.518, 3.561, -0.629], [1.259, 0.89, -0.629], [2.518, 0.0, -0.629], [1.259, 4.451, -0.629], [0.0, 3.561, -0.629], [3.777, 0.89, -0.629], [0.0, 0.0, -0.629], [3.777, 4.451, -0.629], [3.777, 5.341, 0.629], [2.518, 2.67, 0.629], [3.777, 1.78, 0.629], [2.518, 6.231, 0.629], [1.259, 5.341, 0.629], [0.0, 2.67, 0.629], [1.259, 1.78, 0.629], [0.0, 6.231, 0.629], [0.0, 0.0, 1.888], [3.777, 4.451, 1.888], [0.0, 3.561, 1.888], [3.777, 0.89, 1.888], [2.518, 0.0, 1.888], [1.259, 4.451, 1.888], [2.518, 3.561, 1.888], [1.259, 0.89, 1.888], [1.259, 1.78, 3.147], [0.0, 6.231, 3.147], [1.259, 5.341, 3.147], [0.0, 2.67, 3.147], [3.777, 1.78, 3.147], [2.518, 6.231, 3.147], [3.777, 5.341, 3.147], [2.518, 2.67, 3.147], [3.771, 4.452, 4.404], [1.264, 4.453, 4.404], [5.036, 3.577, 4.403], [2.516, 3.556, 4.401], [5.034, 0.005, 4.4], [2.514, 0.009, 4.415], [1.255, 0.892, 4.413], [3.776, 0.889, 4.412], [3.776, 5.371, 5.655], [1.248, 5.373, 5.654], [5.029, 6.225, 5.66], [2.523, 2.656, 5.669], [2.513, 6.23, 5.69], [1.259, 1.788, 5.688], [3.786, 1.787, 5.686], [5.04, 2.643, 5.703], [5.038, 3.688, 6.786], [1.248, 4.407, 6.839], [3.792, 4.407, 6.841], [2.52, 3.609, 6.86], [5.036, 7.126, 6.862], [2.52, 0.038, 6.959], [3.804, 0.845, 6.913], [1.234, 0.844, 6.914], [2.516, 5.252, 8.635], [2.517, 1.991, 8.594], [5.032, 0.173, 9.124], [5.034, 3.64, 10.034], [2.515, 0.065, 11.46], [2.516, 3.585, 11.642], [5.033, 1.75, 12.796], [5.033, 5.454, 12.785], [2.515, 3.618, 14.601], [2.515, 0.049, 14.589], [5.032, 3.574, 16.177], [5.032, 0.054, 16.166], [2.515, 1.879, 18.008], [2.515, 5.296, 17.947], [5.032, 3.624, 19.307]]}}], "notes_on_the_results": {"notes": ["the search could add or remove atoms at the chemical potentials given, as if from a reservoir, and the interface energy includes what that gained; had the two crystals been their only source, with pure elements left over, the same cells would give 3.58 J/m², or less if those elements reacted in turn"]}, "run_times": ["structure search with the learned potential PET-MAD (116 atoms): 1,012 s on 16 vCPUs (AMD EPYC).", "r²SCAN relaxation in our DFT code (116 atoms): 356 s on 16 vCPUs (AMD EPYC).", "r²SCAN single point in our DFT code (116 atoms): 277 s on 16 vCPUs (Intel Xeon)."]}